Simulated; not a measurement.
{"what": "Modifying a surface, as before an etch: added Cl, on bare Si(100), with buckled dimers (p(2×2))", "coverage": "12 Cl atoms in the cell, which is 10.2 per nm², or 3/2 for each (1×1) cell of the unreconstructed face", "series": "The coverage changes, through 2, 4, 6, 8, 10, 12 and 16 in the cell.", "method": "Plane-wave PAW DFT in our DFT code, with a smooth cutoff centred on 570 eV, a Γ-centred 3×3 mesh, a dipole correction, and Gaussian smearing of 0.02 eV, extrapolated to zero. Slabs and gases were relaxed in r²SCAN+rVV10. RPBE, rev-vdW-DF2 and HSE06 are single points on the r²SCAN+rVV10 structures and lattice, and of those only rev-vdW-DF2 has dispersion. The cell keeps the untreated lattice, so a modified layer can be strained. Energies have no zero-point, thermal or spin–orbit terms, and none is a barrier. Each slab's energy had a search for lower electronic states, spin-polarised ones included (a lighter one in HSE06). Each gas is the lowest of a few shapes, in each functional's own lowest spin, which needn't be the measured ground state.", "starting_surface": "H₁₆Si₅₆, over 118.2 Å². The slab was cut from the bulk crystal, with 7 atomic layers and an H-capped back. The lowest 2 layers and their H are held. The p(2×2) buckling stands in for the real face's closely related c(4×2).", "search": "Basin hopping with short anneals, on the learned potentials PET-MAD-XS and PET-MAD-S (1.6), which have no spin, tried 11,095 structures, with the added atoms on the surface, in its bonds and beneath it. From the lowest, 200 more were tried on another learned potential. The lowest structures on like materials and with other added elements were also tried here, first on a learned potential. The surface's own atoms could move, but none was added or lost. A structure didn't count if a molecule had come off, if two like added atoms had bonded, if one lay among the held atoms, or if it stood over 6 Å above the starting top. DFT calculated 20 of them and relaxed 8, with PET-MAD-S choosing the optimiser's steps. The lowest in this cell needn't be the real surface's form, nor one that it can reach.", "known_errors": "This kind's check against measurements passed for structures, and missed for energies and levels. In r²SCAN+rVV10, 25 bond lengths of adatoms on metals, Si and Ge were off by a mean 1.3% (0.03 Å), and the commonest site was right in all 30 layers, though for I on Ni(100) the lowest structure was a rebuilt one, and not the measured overlayer. It overbound H, O, Cl and I on metals by a mean 12% of the bond to the free atom (0.41 eV in 14 cases, against a mark of 8%), and by 28% in the four with a halogen. On those 14, rev-vdW-DF2 erred by 12% and RPBE by 5%. They take the lowest calculated coverage, which can be below the measured one. In r²SCAN+rVV10, eight changes of a work function, ionisation energy or electron affinity were off by a mean 38% (0.51 eV, against a mark of 25%), and 11 of 12 measured signs were right. The largest error was 87% (2.6 eV), for O on diamond, where the search found a rebuilt layer that the real surface needn't have. No binding energy was checked on a semiconductor. Against nine measured enthalpies of reactions among main-group gases, the bare electronic energies were off by a mean 2% (0.16 eV) in r²SCAN+rVV10, 8% in RPBE, 5% in rev-vdW-DF2 and 2% in HSE06. Against four of tungsten's fluorides, which also lack spin–orbit coupling, r²SCAN+rVV10 overbound by a mean 7% (0.9 eV). Removal energies haven't been checked against measurements, and aren't etch rates. They can jump by several eV between coverages, with how well the hole heals. Of about 1,600 whose remaining atoms another calculation also reached, a fifth were over 10% lower with the rest in its lowest known form. RPBE's removal energies can be far below the others'. In one test each on Si, TiN and HfO₂, relaxing the slabs in RPBE at its own volume raised them by 1, 5 and 19% (up to 0.65 eV), which closed under a fifth of that difference. A second search, twice as hard and from another seed, ended over 0.05 eV a cell above or below the first in 3 of 78 plain overlayers, and in 33 of 76 rebuilt layers. Those 33 differed by a median 3% of the mean reaction energy (0.04 eV), and four by over 10%. On the same structures and one k-point, VASP differed from our DFT code by a mean 0.7% in both 173 reaction energies (0.01 eV) and 100 removal energies (0.03 eV). Lower structures can still have been missed. A rebuilt layer's shift of levels depends on the structure that its search ended in, which all the methods share. In 76 such layers a second search moved it by a mean 22% (0.24 eV) in r²SCAN+rVV10, and by up to 2 eV, with a change of sign. It moved 78 plain overlayers' shifts by a mean 4%, and seven of those by 0.05 to 0.5 eV.", "lowest_structure_in_r²SCAN+rVV10": "Back bonds broken in the cell: 5. Added atoms that lie beneath a neighbour: 0. Atoms other than H, N, O, S and halogens that lie over 1.2 Å from the starting places that they best match: 2 Si (up to 6.0 Å; 1 lifted by over 1.5 Å, and at most 3.4). New bonds among the surface's own atoms: 3 Si–Si.", "reaction_energies_eV (negative is downhill)": [{"reaction": "1/2 Cl₂(g) → Cl(surface)", "mean_from_the_starting_surface": {"r²SCAN+rVV10": -2.38, "RPBE": -1.88, "rev-vdW-DF2": -2.18, "HSE06": -2.16}, "methods_on_its_sign": "they agree", "mean_from_10_to_12_in_the_cell": {"r²SCAN+rVV10": -1.92, "RPBE": -1.33, "rev-vdW-DF2": -1.73, "HSE06": -1.69}}, {"reaction": "Cl(g) → Cl(surface)", "mean_from_the_starting_surface": {"r²SCAN+rVV10": -3.69, "RPBE": -3.17, "rev-vdW-DF2": -3.6, "HSE06": -3.47}, "methods_on_its_sign": "they agree"}, {"reaction": "HCl(g) → Cl(surface) + 1/2 H₂(g)", "mean_from_the_starting_surface": {"r²SCAN+rVV10": -1.42, "RPBE": -0.97, "rev-vdW-DF2": -1.32, "HSE06": -1.18}, "methods_on_its_sign": "they agree"}], "taking_off_an_atom": {"about": "The energy to take one atom of the surface into the gas, alone or with ligands from within 5 Å. PET-MAD-S ranked up to 12 unlike atoms that have enough within that reach, mostly with only their own and the nearest others, and DFT relaxed what the easiest of those left behind. That had no further search, so each value is an upper bound on its reaction's energy in this cell. A lone atom was taken from a modified site. Bonds and moves are net changes, since a like atom can drop into the hole. Only these products were tried.", "from_this_surface": [{"leaves_as": "SiCl₃(g)", "its_unpaired_electrons_in_r²SCAN+rVV10": 1, "energy_eV": {"r²SCAN+rVV10": 2.72, "RPBE": 1.52, "rev-vdW-DF2": 2.67, "HSE06": 2.21}, "methods_on_the_sign": "they agree", "bonds_cut": {"Si–Si": 1, "Si–Cl": 4}, "net_bonds_gained_by_the_rest": {"Si–Cl": 2}, "its_ligands": "It had 3 of its 3 ligands, but by the net change it left 2 of those behind, and took 2 from other atoms.", "atoms_tried": 9, "largest_move_of_the_rest_Å": 2.27}, {"leaves_as": "SiCl₂(g)", "its_unpaired_electrons_in_r²SCAN+rVV10": 0, "energy_eV": {"r²SCAN+rVV10": 1.9, "RPBE": 0.87, "rev-vdW-DF2": 1.57, "HSE06": 1.4}, "methods_on_the_sign": "they agree", "bonds_cut": {"Si–Si": 1, "Si–Cl": 1}, "net_bonds_gained_by_the_rest": {"Si–Cl": 1}, "its_ligands": "It had 2 of its 2 ligands already.", "atoms_tried": 9, "largest_move_of_the_rest_Å": 1.89}, {"leaves_as": "SiCl₄(g)", "its_unpaired_electrons_in_r²SCAN+rVV10": 0, "energy_eV": {"r²SCAN+rVV10": 1.07, "RPBE": -0.39, "rev-vdW-DF2": 0.92, "HSE06": 0.32}, "methods_on_the_sign": "they disagree, though the two with dispersion agree", "bonds_cut": {"Si–Si": 1, "Si–Cl": 1}, "net_bonds_gained_by_the_rest": {"Si–Cl": 1}, "its_ligands": "It had 3 of its 4 ligands, and took 1 from other atoms.", "atoms_tried": 9, "largest_move_of_the_rest_Å": 1.93, "with_the_rest_in_its_lowest_known_form": {"about": "Another calculation reached a lower structure of the remaining atoms, by taking SiCl₂ off the surface with added Cl (10 in the cell). Getting there from this one may take several hops, which weren't calculated.", "energy_eV": {"r²SCAN+rVV10": 0.38, "RPBE": -1.16, "rev-vdW-DF2": 0.3, "HSE06": -0.34}}}], "from_the_starting_surface": [{"leaves_as": "Si(g)", "its_unpaired_electrons_in_r²SCAN+rVV10": 2, "energy_eV": {"r²SCAN+rVV10": 6.2, "RPBE": 5.56, "rev-vdW-DF2": 5.83, "HSE06": 6.2}, "methods_on_the_sign": "they agree", "bonds_cut": {"Si–Si": 3}, "atoms_tried": 4, "largest_move_of_the_rest_Å": 0.83}]}, "the_modified_layer": {"about": "All in r²SCAN+rVV10, as means over each group. For the surface's own atoms, two numbers are the values before and after the modification. Bonds are judged by distance. A back bond joins two of the starting surface's atoms, other than H and terminal groups, and counts as broken once it's 25% longer or another atom has gone into it. ICOHP (more negative for a stronger covalent bond, and not a bond energy) and the bond order ICOBI come from our DFT code's own, still provisional projection, and compare only between bonds of the same elements. Bader's charges are left out where their basins are in doubt. Löwdin's depend on the projection, and show only trends.", "added_atoms": [{"atoms": "12 Cl, bonded to 1 Si", "height_over_those_Å": 1.43, "Bader_charge_e": -0.76, "Löwdin_charge_e": -0.19, "Cl–Si": {"length_Å": 2.056, "range_Å": [2.03, 2.08], "ICOHP_eV": -7.17, "ICOBI": 0.89}}], "lowest_and_highest_added_atom_over_the_starting_top_Å": [-0.33, 3.73], "mean_distance_to_the_nearest_like_added_atom_Å": {"Cl": 3.3}, "the_surface's_atoms": [{"atoms": "7 Si, bonded to 1 Cl of the added atoms", "rise_Å": 0.14, "Bader_charge_e": [-0.05, 0.69], "change_of_Löwdin_charge_e": 0.28, "back_bonds_an_atom": {"before": 3.3, "kept": 2.7, "broken": 0.6, "new": {"Si": 0.3}}, "kept_back_bonds": {"to": "Si", "length_Å": [2.358, 2.373], "ICOHP_eV": [-5.49, -5.3], "ICOBI": [0.972, 0.874]}}, {"atoms": "1 Si, bonded to 2 Cl of the added atoms", "rise_Å": -0.1, "Bader_charge_e": [0.32, 1.35], "change_of_Löwdin_charge_e": 0.79, "back_bonds_an_atom": {"before": 3.0, "kept": 2.0, "broken": 1.0}, "kept_back_bonds": {"to": "Si", "length_Å": [2.385, 2.374], "ICOHP_eV": [-5.22, -5.41], "ICOBI": [0.904, 0.872]}}, {"atoms": "1 lifted Si, bonded to 3 Cl of the added atoms", "rise_Å": 3.43, "Bader_charge_e": [-0.36, 2.21], "change_of_Löwdin_charge_e": 0.7, "back_bonds_an_atom": {"before": 3.0, "kept": 0.0, "broken": 3.0, "new": {"Si": 1.0}}}], "broken_back_bonds_in_the_cell": 5}, "levels_eV": {"about": "The edges are the highest filled and lowest empty levels on the mesh, from the vacuum over the top face. The whole slab's are often states of its untreated back. They are a thin slab's, which may be surface states, and aren't the bulk's ionisation energy or electron affinity.", "edges": {"r²SCAN+rVV10": {"before": {"whole_slab": [-5.34, -4.99]}, "after": {"whole_slab": [-6.36, -4.75]}}, "HSE06": {"before": {"whole_slab": [-5.5, -4.79]}, "after": {"whole_slab": [-6.69, -4.64]}}}, "rise_of_the_vacuum_level_over_the_held_atoms'_potential": {"r²SCAN+rVV10": 0.72, "RPBE": 0.73, "rev-vdW-DF2": 0.76, "HSE06": 0.83}}, "other_structures": {"others_that_r²SCAN+rVV10_relaxed_to_within_0.01_to_0.2_eV_a_cell": 0}, "structure": {"about": "Relaxed in r²SCAN+rVV10, in Cartesian Å, and without its 48 deepest atoms.", "cell": [[10.872, 0.0, 0.0], [0.0, 10.872, 0.0], [0.0, 0.0, 29.0]], "added": ["Cl 2.52 2.79 14.95", "Cl 5.02 0.65 14.55", "Cl 5.52 3.91 14.48", "Cl 1.33 0.08 13.27", "Cl 8.11 0.04 12.86", "Cl 2.33 5.68 12.86", "Cl 10.60 8.00 12.84", "Cl 6.35 7.21 12.72", "Cl 10.28 3.20 12.69", "Cl 4.05 9.37 11.98", "Cl 6.71 3.58 11.52", "Cl 8.69 5.74 10.89"], "others": ["Si 4.24 2.42 13.93", "Si 3.63 2.41 11.63", "Si 1.78 0.88 11.41", "Si 5.38 8.03 11.12", "Si 2.92 4.75 11.11", "Si 10.43 8.79 10.95", "Si 8.59 10.36 10.94", "Si 0.08 2.42 10.90", "Si 1.40 9.83 9.89", "Si 4.05 6.54 9.87", "Si 6.80 9.39 9.76", "Si 1.26 4.02 9.66", "Si 9.40 1.26 9.64", "Si 9.66 7.01 9.59", "Si 4.57 1.90 9.55", "Si 6.31 3.52 9.48", "Si 2.71 8.17 8.62", "Si 5.49 0.00 8.46", "Si 5.42 5.40 8.36", "Si 0.04 5.50 8.32", "Si 8.11 2.66 8.30", "Si 0.01 0.02 8.29", "Si 2.73 2.75 8.29", "Si 8.11 8.14 8.27"]}, "run_times": ["r²SCAN+rVV10 relaxation of the starting surface in our DFT code, with other functionals' single points (72 atoms): 426 s on 16 vCPUs (AMD EPYC).", "r²SCAN+rVV10 relaxations of a gas in our DFT code, with other functionals' single points, 8 runs (1 to 5 atoms): 29 to 470 s each on 8 vCPUs (AMD EPYC).", "relaxations with the treatment undone, on the learned potential PET-MAD-S (1.6): 33 s on 16 vCPUs (AMD EPYC).", "r²SCAN+rVV10 relaxations of the surfaces that products leave behind, in our DFT code, with other functionals' single points, 3 runs (71 to 80 atoms): 1,084 to 1,627 s each on 16 vCPUs (AMD EPYC, Intel Xeon).", "HSE06 single points in our DFT code, from r²SCAN+rVV10's states, 2 runs (71 to 84 atoms): 52 to 78 s each on one H200.", "basin hopping on the learned potentials PET-MAD-XS and PET-MAD-S (1.6), 2 runs (84 atoms): 1,075 to 1,445 s each on 16 vCPUs (AMD EPYC, Intel Xeon).", "random changes to structures, with no calculation: 5 s on 4 vCPUs (AMD EPYC).", "relaxations with a learned potential, and not DFT, 3 runs (84 atoms): 1 to 21 s each on one shared H100.", "r²SCAN+rVV10 relaxations of a coverage's candidates in our DFT code, with other functionals' single points (84 atoms): 991 s on 16 vCPUs (AMD EPYC).", "HSE06 single points in our DFT code, from r²SCAN+rVV10's states (80 atoms): 46 s on one H100."]}